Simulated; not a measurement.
{"formula": "K2UTe3O12", "space_group": "R-3m", "property": "electric field gradients and quadrupole couplings", "method": {"name": "r²SCAN", "program": "dft", "known_error": "In our tests on 74 crystals, none a known magnet or with a U, 83 quadrupole couplings lay typically 10% from the measured ones, but small ones can be far off, and in four salts with nearly degenerate d orbitals Fe's Mössbauer splittings were mostly 1.6 to 3 times too large."}, "notes": ["The gradients are for atoms at rest. Vzz is the tensor's principal value of largest size. A coupling is the size of eQVzz/h, for the isotope's tabulated quadrupole moment Q (Stone, IAEA, INDC(NDS)-0833, 2021). A site's number counts its element's sites in the structure's order.", "Spin–orbit coupling is left out, which can move the gradients at and beside U and Te. In our tests it moved some heavy elements' by next to nothing, and Bi's in Bi₂Se₃ by over half.", "The gradients are those of the magnetic state, whose order, uneven filling of the orbitals or slight distortion can give a site a gradient or an asymmetry that the structure's symmetry forbids. Where it makes a site's atoms differ, the largest is given. An NQR line leaves out the hyperfine field of that order, which would split it.", "The remaining notes are on the crystal's structure and ground state.", "A partly filled 5f shell has several states in r²SCAN, and a calculation can end in one that is up to 0.1 eV per atom above the lowest, with another gap and another ranking of the magnetic orders.", "The ground state's moments on uranium are the spins alone, without the orbital moments that spin–orbit coupling brings. The real moments on uranium, and their order, may be quite different, or they may vanish.", "r²SCAN can give a metal moments that are too large, or that the real one lacks, and can choose the wrong order."], "caution": "Some of these results are doubtful; see the notes after them.", "values": {"sites": {"K": {"Vzz_1e21_V_per_m2": 0.15, "asymmetry": 0.0, "Vzz_axis": "along c", "isotope": "39K", "quadrupole_coupling_size_MHz": 0.223, "highest_NQR_line_MHz": 0.112}, "U": {"Vzz_1e21_V_per_m2": null}, "Te": {"Vzz_1e21_V_per_m2": -11.2, "asymmetry": 0.44}, "O1": {"Vzz_1e21_V_per_m2": 15.1, "asymmetry": 0.5, "isotope": "17O", "quadrupole_coupling_size_MHz": 9.34, "highest_NQR_line_MHz": 2.68}, "O2": {"Vzz_1e21_V_per_m2": 11.1, "asymmetry": 0.07, "isotope": "17O", "quadrupole_coupling_size_MHz": 6.88, "highest_NQR_line_MHz": 2.06}}}, "structure": {"cell": {"a": 7.329, "c": 18.93}, "sites": [["K", "6c", 0, 0, 0.3939], ["U", "3a", 0, 0, 0], ["Te", "9d", 0.5, 0, 0.5], ["O", "18h", 0.1315, 0.8685, 0.184], ["O", "18h", 0.1366, 0.8634, 0.9333]], "relaxed_in": "r²SCAN", "starting_structure": "a calculated one from the Alexandria database"}, "ground_state": {"method": "r²SCAN", "program": "dft", "energy_above_hull_meV_per_atom": 42, "magnetic_order": "antiferromagnetic", "kind_of_order_is_decided_in_this_method": false}, "notes_on_the_results": {"notes": ["In 10²¹ V/m², Vzz comes out as −30.8 (asymmetry 0.00) at U. That isn't given as a value, since the f shell may be partly filled, and this calculation can't be relied on for which of its orbitals are filled.", "At Te, O1 and O2, a coarser mesh of k-points may change the gradient by up to a quarter, or by 0.04 × 10²¹ V/m² where it is small.", "The remaining notes are on the crystal's structure and ground state.", "The magnetic order is undecided, since the lowest states are too close to rank with confidence.", "The ground state's Fermi level lies about 0.8 eV above a gap of about 1.8 eV, with 4 electrons between them for every 36 atoms. r²SCAN puts the filled 5f levels of uranium too high and the empty ones too low, which can close a gap. Such salts are usually insulators, so the real crystal may well have a gap."]}, "run_times": {"this_property": ["r²SCAN single point with electric field gradients, 2 runs (36 atoms, spin-polarised): 41 s (192 k-points) and 60 s (98 k-points) on 16 vCPUs."]}}